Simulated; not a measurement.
{"formula": "Sr2MgP2", "space_group": "Cmc2_1", "property": "electric field gradients and quadrupole couplings", "method": {"name": "r²SCAN+rVV10", "program": "dft", "known_error": "In our tests on 74 crystals, 83 quadrupole couplings of various elements lay typically 10% from the measured ones, and within 25% four times in five, though small ones can be far off."}, "notes": ["The gradients are for atoms at rest. Vzz is the tensor's principal value of largest size. A coupling is the size of eQVzz/h, for the isotope's tabulated quadrupole moment Q (Stone, IAEA, INDC(NDS)-0833, 2021). A site's number counts its element's sites in the structure's order.", "The remaining notes are on the crystal's structure and ground state.", "The gap in r²SCAN+rVV10 is typically 20 to 30% too narrow, by our tests."], "caution": "Some of these results are doubtful; see the notes after them.", "structure": {"cell": {"a": 4.321, "b": 16.373, "c": 7.532}, "sites": [["Sr", "4a", 0, 0.0386, 0], ["Sr", "4a", 0, 0.2038, 0.3342], ["Mg", "4a", 0, 0.4052, 0.1474], ["P", "4a", 0, 0.1706, 0.7289], ["P", "4a", 0, 0.4415, 0.7992]], "relaxed_in": "r²SCAN+rVV10", "starting_structure": "a calculated one, made by putting other elements into a structure from the Materials Project or the Crystallography Open Database and relaxing it with the learned potential PET-OMat"}, "values": {"sites": {"Sr1": {"Vzz_1e21_V_per_m2": 5.08, "asymmetry": 0.31, "isotope": "87Sr", "quadrupole_coupling_size_MHz": 37.4, "highest_NQR_line_MHz": 6.19}, "Sr2": {"Vzz_1e21_V_per_m2": 5.98, "asymmetry": 0.42, "isotope": "87Sr", "quadrupole_coupling_size_MHz": 44.1, "highest_NQR_line_MHz": 7.25}, "Mg": {"Vzz_1e21_V_per_m2": -0.92, "asymmetry": 0.85, "Vzz_axis": "along a", "isotope": "25Mg", "quadrupole_coupling_size_MHz": 4.44, "highest_NQR_line_MHz": 1.2}, "P1": {"Vzz_1e21_V_per_m2": -2.01, "asymmetry": 0.04}, "P2": {"Vzz_1e21_V_per_m2": 2.8, "asymmetry": 0.92}}}, "ground_state": {"method": "r²SCAN+rVV10", "program": "dft", "energy_above_hull_meV_per_atom": 0, "magnetic_order": "none"}, "notes_on_the_results": {"notes": ["Where the asymmetry is near 1, Vzz's sign and axis say little."]}, "run_times": {"this_property": ["r²SCAN+rVV10 single point with electric field gradients (10 atoms, 160 k-points): 20 s on 4 vCPUs (AMD EPYC)."]}}